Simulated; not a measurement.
{"formula": "La3Y2Ir2", "space_group": "C2/m", "property": "optical response and colour of a metal", "method": {"name": "r²SCAN", "program": "dft", "known_error": "In our tests on 21 metals, its reflectance near 633 nm missed the measured one by 4 percentage points in the median, but by 19 to 28 in copper, TiN and AuAl₂, and in an earlier test by 38 in VN."}, "notes": ["The spectrum is that of independent particles, without local fields or spin–orbit coupling. The free electrons' damping isn't calculated, but taken as 0.1 eV. The transitions between bands are smeared by 0.1 eV, and their lifetimes, which would smooth peaks and dips, are left out.", "A reflectance is a flat surface's at normal incidence, and the colour is that of its mirror reflection in daylight. They and ε are means over polarisations. The film is free-standing and has that mean ε, and the sunlight is AM1.5G. The sphere is far smaller than the wavelength, and a value for a range is a mean over photon energy. The dip is the lowest clear local minimum from 390 to 750 nm, and its place is only rough.", "r²SCAN misplaces the f levels of La, so the transitions from or to them are unreliable.", "The lowest plasmon is taken as the first energy at which ε₁ rises through zero with an ε₂ under 2, or under 5 if that zero is sharp. The strongest peak of energy loss can lie far higher. Over 8 eV ε₁ often grazes zero, so the plasmon can be many eV wide, and another zero could have counted. Its energy hasn't been tested against measurement."], "values": {"unscreened_plasma_energy_of_free_electrons_eV": 2.85, "least_unscreened_plasma_energy_over_polarisations_eV": 2.37, "polarisation_of_plasmon_and_onset": "in the direction in which the crystal conducts best", "lowest_plasmon_eV": 11.73, "interband_onset_eV": null, "reflectance_percent": {"450 nm": 44, "550 nm": 50, "633 nm": 54, "650 nm": 56}, "permittivity_at_633_nm": {"ε1": -3.5, "ε2": 15}, "dip_in_reflectance": {"wavelength_nm": 460, "reflectance_percent": 44}, "interband_ε2": {"0.5 eV": 66, "0.75 eV": 53, "1 eV": 44, "1.25 eV": 31, "1.5 eV": 23, "2 eV": 14, "3 eV": 13, "5 eV": 7.2}, "plasmonic_quality_−ε1/ε2_at_633_nm": 0.24, "colour_CIELAB": {"L*": 76, "a*": 2, "b*": 6, "C*": 6}, "sunlight_absorbed_by_an_opaque_piece_percent": 42, "daylight_through_a_10_nm_film_percent": 32, "width_of_hyperbolic_range_eV": 0.0, "absorption_of_a_small_sphere_in_water_um2_per_um3": {"400 to 700 nm": 19, "700 to 1350 nm": 5.4}, "mean_interband_ε2_from_800_to_2500_nm": 42}, "structure": {"cell": {"a": 12.491, "b": 3.965, "c": 9.164, "beta": 115.52}, "sites": [["La", "2a", 0, 0, 0], ["La", "4i", 0.1138, 0, 0.4235], ["Y", "4i", 0.3213, 0, 0.1867], ["Ir", "4i", 0.3151, 0, 0.755]], "relaxed_in": "r²SCAN", "starting_structure": "a calculated one from the Alexandria database"}, "ground_state": {"method": "r²SCAN", "program": "dft", "energy_above_hull_meV_per_atom": 57, "magnetic_order": "none"}, "notes_on_the_results": {"notes": ["The free electrons' plasma energy is 2.85 eV (3.3 along b, 2.8 nearly perpendicular to the ab plane and 2.4 at 5° from a). The plasmon is given for light polarised in the direction in which the crystal conducts best. That polarisation's ε₁ first rises through zero at 1.95 eV, but with an ε₂ of 13 that is too damped to count as a plasmon. The lowest zero that is sharp, or has little loss, is the plasmon at 11.73 eV.", "For light polarised in the direction in which the crystal conducts best, the ε₂ of the transitions between bands is already over 1 at 0.3 eV, the lowest energy that is looked at, so no onset is given. A clear window, in which it stays under 1 just above the plasmon, is looked for only where the plasmon lies under 5 eV.", "At 633 nm, by axis, ε is −6.8 + 14i nearly perpendicular to the bc plane, −3.9 + 17i at 9° from c and 0.09 + 13i along b. Depending on the polarisation, the reflectance runs from 47 to 60%, a contrast of 13 points.", "The absorption of a small sphere of it in water has no strong, clear peak between 0.5 and 5 eV, but rises to 74 μm² per μm³ by 5 eV. The sphere's plasmon needs ε₁ near −3.5 and a small ε₂.", "From 1.96 eV to 2.65 eV, ε₁ is negative for one polarisation and positive for another, and that is the widest of several such stretches. But to count as hyperbolic it has to be larger in size than ε₂ in both, and no such range is 0.05 eV wide. Within that stretch it comes nearest at 2.44 eV, where ε is −2.6 + 11i at 16° from a and 1.8 + 14i along b."]}, "run_times": {"this_property": ["r²SCAN single point with independent-particle optics (7 atoms, 288 k-points, 158 bands, k·p interpolation between the k-points): 2.5 min on 4 vCPUs (AMD EPYC)."]}}